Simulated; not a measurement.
{"formula": "Li4ZnCl6", "space_group": "Cc", "property": "effective masses", "method": {"name": "r²SCAN without spin–orbit coupling or phonons, as the bare bands' conductivity masses, averaged over each edge's carriers at 300 K", "program": "The DFT code and BoltzTraP2 26.3.1", "known_error": "We have no test on bands as narrow as its holes', whose masses depend strongly on the functional, and whose real carriers often hop as small polarons, while in our tests the electrons' masses of 12 semiconductors were 8% off HSE06's."}, "notes": ["A carrier's mass is the harmonic mean over directions.", "The distance to the next band is the least at one k-point, among the states within 0.1 eV of the edge.", "The remaining notes are on the crystal's structure and ground state.", "The gap of a halide in r²SCAN is typically 25 to 35% too narrow, by our tests."], "values": {"electron_mass_mₑ": 0.5, "electron_masses_by_direction_mₑ": {"at 18° from the normal to the ab plane": 0.45, "along b": 0.53, "at 18° from a": 0.55}, "electron_density_of_states_mass_mₑ": 0.5, "effective_density_of_conduction_states_at_300_K_per_cm3": 8.8e+18, "conduction_bottom_at": "Γ", "distance_to_the_next_conduction_band_eV": 0.92, "hole_mass_mₑ": 3.9, "hole_masses_by_direction_mₑ": {"along b": 3.3, "at 6° from [10−1]": 3.6, "at 9° from [101]": 5.6}, "hole_density_of_states_mass_mₑ": 5.9, "effective_density_of_valence_states_at_300_K_per_cm3": 3.6e+20, "valence_top_at": "Γ", "distance_to_the_next_valence_band_eV": 0.0}, "structure": {"cell": {"a": 11.684, "b": 7.05, "c": 12.239, "beta": 107.24}, "sites": [["Li", "4a", 0, 0.0441, 0], ["Li", "4a", 0.1508, 0.3852, 0.5321], ["Li", "4a", 0.1723, 0.1569, 0.8286], ["Li", "4a", 0.3366, 0.2431, 0.1728], ["Zn", "4a", 0.4105, 0.2732, 0.7551], ["Cl", "4a", 0.0328, 0.2164, 0.6403], ["Cl", "4a", 0.0948, 0.1611, 0.3704], ["Cl", "4a", 0.1615, 0.2769, 0.0108], ["Cl", "4a", 0.3003, 0.4913, 0.3012], ["Cl", "4a", 0.3508, -0.0015, 0.8142], ["Cl", "4a", 0.3612, 0.2674, 0.5653]], "relaxed_in": "r²SCAN", "starting_structure": "a calculated one from the Alexandria database"}, "ground_state": {"method": "r²SCAN", "program": "dft", "energy_above_hull_meV_per_atom": 41, "magnetic_order": "none"}, "notes_on_the_results": {"notes": ["Two bands meet at the valence top, to within 5 meV."]}, "run_times": {"this_property": ["r²SCAN single point with band energies, 6 runs (22 atoms, 24 k-points): from 5 s (bands at 17 k-points) to 1.8 min (bands at 320 k-points) on 16 vCPUs, summing to 5.3 min.", "r²SCAN single point with band energies (22 atoms, 24 k-points, bands at 1 k-point): 19 s on 4 vCPUs (Intel Xeon).", "BoltzTraP2, band interpolation and Boltzmann transport (22 atoms, 8 bands, 519 irreducible k-points): 18 s on 4 vCPUs (AMD EPYC).", "Together these used 87 vCPU-minutes."]}}